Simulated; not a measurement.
{"formula": "CoGe", "space_group": "P2_13", "property": "surface energy and work function", "of": {"face": "(1 0 0)", "terminations": ["Co, with Ge at 0.09 Å, Ge at 0.92 Å, Co at 1.03 Å and Co at 2.27 Å beneath it as cut", "Co, with Ge at 0.11 Å beneath it as cut"]}, "method": {"name": "r²SCAN on a slab", "program": "dft"}, "notes": ["Those differ slightly, which adds to the error of any difference between the runs, and can by itself fail a check.", "The cut breaks 28.5 Co–Ge (2.36 to 2.59 Å), 19.0 Co–Co (2.82 to 2.83 Å) and 9.5 Ge–Ge (2.84 Å) bonds per nm², for the two new faces together.", "The slab's two sides differ, so its energy and stress are their means, and any pair of numbers is in the order of the terminations.", "The slab is bare and stoichiometric. A learned potential (PET-OMat) chose its cut and starting positions, from which r²SCAN relaxed it, with its middle held.", "The remaining notes are on the crystal's structure and ground state.", "A real form can lie above another if it is made at high pressure or temperature. DFT can also misrank two forms, as r²SCAN puts rutile above anatase, and hcp Co above bcc.", "r²SCAN puts the magnetic metals Cr, Fe and Co too low in energy beside many of their compounds, so one that has been made can seem unstable, most of all where that element is among its competing phases."], "caution": "Some of these results are doubtful; see the notes after them.", "structure": {"cell": {"a": 4.587}, "sites": [["Co", "4a", 0.1138, 0.1138, 0.1138], ["Ge", "4a", 0.4103, 0.4103, 0.4103]], "relaxed_in": "r²SCAN", "starting_structure": "a calculated one from the Materials Project", "slab": {"atoms": 48, "thickness_A": 13.8, "surface_cell": {"a": 6.47, "b": 6.5, "gamma": 90.0}}}, "values": {"mean_surface_energy_J_per_m2": null, "work_function_eV": null}, "ground_state": {"method": "r²SCAN", "program": "dft", "energy_above_hull_meV_per_atom": 84, "magnetic_order": "antiferromagnetic", "kind_of_order_is_decided_in_this_method": false}, "notes_on_the_results": {"notes": ["The slab, or the cell that it's set against, may not have kept the crystal's state of spins and orbitals. So its figures are unreliable, and none is given as a value.", "The remaining notes are on the crystal's structure and ground state.", "The crystal lies 84 meV per atom above another structure of this formula, one built by analogy with a form of NiGe, in space group Pnma.", "The magnetic order is undecided, since the lowest states are too close to rank with confidence. DFT often gives a metal weak moments that the real one lacks, so this one's may not be real.", "In its magnetic order, a distortion strains the crystal by up to 0.5% and shifts atoms by up to 0.02 Å, which is averaged out in the structure that is given."], "on_the_method": {"known_error": "None applies, since it gives no value."}}, "run_times": {"this_property": ["The learned potential PET-OMat, first guess at the structure, which DFT may not use (16 atoms): 8 s on 4 vCPUs (AMD EPYC).", "The learned potential PET-OMat, screening and relaxations of candidate slabs, 3 runs (at most 96 atoms): from 2.0 min (1 face) to 3.0 min (6 faces) on 16 vCPUs (AMD EPYC), summing to 7.8 min.", "r²SCAN relaxation in a fixed cell, with its SCF unconverged, 7 runs (spin-polarised, cell with vacuum): from 23 min (32 atoms, 36 k-points) to 2.7 h (64 atoms, 24 k-points) on 16 vCPUs, summing to 9.7 h.", "r²SCAN relaxation in a fixed cell, out of memory, 2 runs (64 atoms, 24 k-points, spin-polarised, cell with vacuum): 6 s each on 32 vCPUs (AMD EPYC).", "r²SCAN relaxation in a fixed cell, 3 runs (36 k-points, spin-polarised, cell with vacuum, 5 steps): from 59 min (32 atoms) to 4.3 h (48 atoms) on 32 vCPUs, summing to 7.7 h.", "r²SCAN single point, 4 runs (spin-polarised): from 3.5 min (16 atoms, 1,053 k-points) to 5.9 min (48 atoms, 81 k-points, cell with vacuum) on 16 vCPUs (AMD EPYC), summing to 19 min.", "r²SCAN single point (32 atoms, 81 k-points, spin-polarised, cell with vacuum): 16 min on 16 vCPUs (AMD EPYC).", "Together these used 413 vCPU-hours.", "These runs were for 5 cuts of its faces together."]}}